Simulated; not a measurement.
{"title": "First ligand exchange, on amorphous Ta₂O₅ with 4.7 OH per nm²: Ti(OiPr)₄ binds at O–H and loses OiPr as iPrOH", "sort": "first ligand exchange", "process": "Steps of this sort occur in a precursor's half-cycle of atomic layer deposition. These molecules and this surface are one of many combinations that were calculated for comparison, and need not be a working process.", "equation": "O–H* + Ti(OiPr)₄ → O–Ti(OiPr)₃* + iPrOH", "notation": "A star marks what is bound to the surface. OiPr is isopropoxo.", "surface": "amorphous Ta₂O₅ with 4.7 OH per nm²", "molecules": ["Ti(OiPr)₄, tetraisopropoxotitanium (TTIP)", "iPrOH, isopropanol"], "series": [{"series": "on several surfaces: Ti(OiPr)₄ binds at X–H and loses OiPr as iPrOH", "what_changes": "the surface", "here": "amorphous Ta₂O₅ with 4.7 OH per nm²"}, {"series": "on amorphous Ta₂O₅ with 4.7 OH per nm²: TiL₄ binds at O–H and loses L as HL", "what_changes": "the ligand L", "here": "OiPr"}, {"series": "on amorphous Ta₂O₅ with 4.7 OH per nm²: Ti(OiPr)₄ loses one OiPr after another, the first as it arrives from the gas", "what_changes": "the number of ligands already lost", "here": 0}], "method": {"slab": "The slab was cut from a glass that the learned potential PET-MAD-S 1.6 quenched from the melt, and that r²SCAN+rVV10 relaxed to zero stress. Its lower part is held, and carries three split water molecules. That potential placed the water, and annealed the slab, and r²SCAN+rVV10 then chose among several forms. This is one patch of 1.3 nm² of one glass, whose sites differ from each other and from other patches'. For this record DFT relaxed all but the 49 held atoms of the slab's 102 (Ta₂₄H₁₂O₆₆), in a periodic cell of 11.13 by 11.42 Å at 92° (1.27 nm²) that is 30 Å high.", "dft": "Plane-wave PAW DFT in our DFT code, with a cutoff of 540 eV (around which the plane waves fade out), the Γ point alone, Gaussian smearing of 0.01 eV and a dipole correction. Each gas is one molecule in a box, at the same cutoff. Structures were converged on r²SCAN+rVV10's own forces, to 0.03 eV/Å unless a doubt says otherwise, by our optimiser, in which a learned potential only chooses the next point. Each energy is then a single point with a search for lower electronic states, magnetic ones included. The values in HSE06-D3(BJ), rev-vdW-DF2, RPBE and ωB97M-V are such single points on r²SCAN+rVV10's structures, and not those methods' own minima or saddles. RPBE has no dispersion term, so can put a state that dispersion binds, as it does a large adsorbed molecule, far too high.", "search": "Paths were searched with the potential PET-MAD (PET-MAD-S 1.6, learned from r²SCAN without spin), with D3(BJ) added. From 32 choices of reacting atoms it relaxed 282 poses with the bonds half made, tried to climb from 34 of them to saddles, and drove the bonds from 20 other starts, and found 24 paths, repeats included. The choices were of these sorts: at an OH bonded to one Ta, with that group's own hydrogen; at an OH bonded to two Ta, with that group's own hydrogen; at an OH bonded to one Ta, with the proton of a neighbour, an OH bonded to one Ta; at an OH bonded to one Ta, with the proton of a neighbour, an OH bonded to two Ta; at an OH bonded to two Ta, with the proton of a neighbour, an OH bonded to one Ta; at an OH bonded to two Ta, with that group's own hydrogen, from a start that also touches an O atom bonded to two Ta; at an OH bonded to two Ta, with that group's own hydrogen, from a start that also touches an OH bonded to one Ta; at an OH bonded to one Ta, with that group's own hydrogen, from a start that also touches an OH bonded to two Ta; and 1 more. A second learned potential made 192 further searches for saddles and relaxed 200 poses of the adsorbed gas. 2 of the lowest paths were then tried in DFT. The record gives one that runs downhill from the gas if there is one, and otherwise the lowest, preferring those without side reactions. Each saddle has a negative curvature in DFT, and was followed down on both sides. A lower path, or another reaction altogether, may exist. Any barrier between the gas and the path's start wasn't searched for in DFT.", "zero_point_terms": "They are harmonic, from the vibrations of 10 atoms at and around the reacting bonds, with all the others held. Each is for r²SCAN+rVV10's own states, and needn't suit a method whose value is between others. None is given for a value whose free molecule isn't wholly among those atoms.", "warnings": "The optimiser's points go through the program's interface for dynamics, which can warn of a trajectory's energy whenever the search jumps to an unrelated structure. A real change of electronic state at a given structure shows against its single point, and is then listed as a doubt."}, "known_errors": ["This sort of step missed our check against measurements. Against 4 measured apparent activation energies, of silanes with silica's OH and of water with Al–CH₃, with zero-point terms added, r²SCAN+rVV10 was off by 0.27 eV on average (31% of their mean size), and too low in 2. On the same structures the error was 0.26 eV (30%) in HSE06-D3(BJ), 0.28 eV (33%) in rev-vdW-DF2, 0.48 eV (56%) in RPBE. Of 5 differences over 0.3 eV between those cases, r²SCAN+rVV10 had the right sign in 3, and was off by 0.45 eV (55%) on average. One reference was measured in supercritical CO₂, and one is our slope through two measured rates. No barrier of a metal precursor, or on a nitride, was checked. As a rough test of energies, one molecule's ligand exchanges in r²SCAN+rVV10 released this share of a whole cycle's measured heat, which includes the film's condensation: 72% for Al₂O₃.", "In 97 random steps of this kind, searched with one potential, a second search with twice the tries found a path more than 0.1 eV lower, or one with no barrier, in 16, where barriers averaged 0.9 eV. Three slower ones hadn't ended, and neither search can find a mechanism that wasn't among its routes.", "On our structures, mostly of non-metals, VASP's single points repeated 133 of r²SCAN+rVV10's barriers to 0.008 eV on average (1% of their mean size), and 159 reaction energies to 0.012 eV (1%). A finer k-mesh moved such values by under 0.01 eV on average (under 1%), and by 0.17 eV at most.", "Energies are electronic ones, extrapolated to no smearing, with no zero-point, thermal or entropy terms and no spin–orbit coupling. They hold for this slab and coverage, and the slab's size wasn't varied for this case."], "doubts": ["Some of these results are doubtful; see the notes after them."], "reacting_bonds": {"site_and_mechanism": "at an OH bonded to one Ta, with that group's own hydrogen", "bonds_to_form": ["H99–O107", "Ti103–O82"], "bonds_to_break": ["O82–H99"], "bonds_free_to_break_or_stay": ["Ti103–O107"]}, "outcome": "One saddle was found on the path. The path's largest rise is from the path's start to the products apart.", "values": [{"quantity": "barrier", "definition": "The energy of the saddle less that of the path's start.", "eV": {"r²SCAN+rVV10": 0.62, "HSE06-D3(BJ)": 0.64, "rev-vdW-DF2": 0.56, "RPBE": 0.61, "ωB97M-V": 0.73}, "agreement": "The slab's 4 methods with dispersion span 0.17 eV, or 27% of r²SCAN+rVV10's value.", "zero_point_term_to_add_eV": {"r²SCAN+rVV10": -0.11}}, {"quantity": "saddle's energy from the gas", "definition": "The energy of the saddle less that of the reactants apart. It's negative where the saddle lies below the gas's level.", "eV": {"r²SCAN+rVV10": -1.7, "HSE06-D3(BJ)": -1.72, "rev-vdW-DF2": -1.39, "RPBE": 0.66, "ωB97M-V": -1.67}, "agreement": "The slab's 4 methods with dispersion agree on the sign, and span 0.33 eV, or 19% of r²SCAN+rVV10's value. RPBE, without dispersion, has the opposite sign to r²SCAN+rVV10."}, {"quantity": "reverse barrier", "definition": "The energy of the saddle less that of the path's end.", "eV": {"r²SCAN+rVV10": 0.51, "HSE06-D3(BJ)": 0.55, "rev-vdW-DF2": 0.47, "RPBE": 0.54, "ωB97M-V": 0.62}, "agreement": "The slab's 4 methods with dispersion span 0.15 eV, or 29% of r²SCAN+rVV10's value.", "zero_point_term_to_add_eV": {"r²SCAN+rVV10": -0.14}}, {"quantity": "largest rise", "definition": "Each method's own largest rise from one state to a later one, between the reactants and the products, among the states that it calculated. In r²SCAN+rVV10 it's from the path's start to the products apart.", "eV": {"r²SCAN+rVV10": 1.31, "HSE06-D3(BJ)": 1.23, "rev-vdW-DF2": 1.12, "RPBE": 0.66, "ωB97M-V": 1.32}, "agreement": "The slab's 4 methods with dispersion span 0.20 eV, or 15% of r²SCAN+rVV10's value."}, {"quantity": "adsorption energy", "definition": "The energy of the path's start less that of the reactants apart. It's negative where the gas binds, before it reacts. Only places near the reacting sites were searched.", "eV": {"r²SCAN+rVV10": -2.32, "HSE06-D3(BJ)": -2.37, "rev-vdW-DF2": -1.95, "RPBE": 0.05, "ωB97M-V": -2.41}, "agreement": "The slab's 4 methods with dispersion agree on the sign, and span 0.46 eV, or 20% of r²SCAN+rVV10's value. RPBE, without dispersion, has the opposite sign to r²SCAN+rVV10."}, {"quantity": "reaction energy", "definition": "The energy of the products apart less that of the reactants apart. It's negative where the step releases energy. The surface after was relaxed from this path's end, and may not be in its lowest form.", "eV": {"r²SCAN+rVV10": -1.01, "HSE06-D3(BJ)": -1.14, "rev-vdW-DF2": -0.83, "RPBE": 0.2, "ωB97M-V": -1.09}, "agreement": "The slab's 4 methods with dispersion agree on the sign, and span 0.31 eV, or 31% of r²SCAN+rVV10's value. RPBE, without dispersion, has the opposite sign to r²SCAN+rVV10."}, {"quantity": "reaction energy to the lowest product found", "definition": "The same equation's energy, to the lowest product of a separate search over sites and conformers, which a learned potential proposed and DFT relaxed. No path to that product was calculated. This case's series take this value. Its route or site, before it relaxed: at an OH bonded to one Ta, with the proton of a neighbour, an OH bonded to two Ta. In it O84 is bonded to Ta83, Ta77 and Ti103; O100 is bonded to H101, Ta83 and Ti103; Ti103 is bonded to O140, O129, O107, O84, O100 and O64. It's the lower of the two in r²SCAN+rVV10, but in RPBE the product of the plain reaction energy lies lower.", "eV": {"r²SCAN+rVV10": -1.66, "HSE06-D3(BJ)": -1.7, "rev-vdW-DF2": -1.35, "RPBE": 0.23, "ωB97M-V": -1.64}, "agreement": "The slab's 4 methods with dispersion agree on the sign, and span 0.35 eV, or 21% of r²SCAN+rVV10's value. RPBE, without dispersion, has the opposite sign to r²SCAN+rVV10."}, {"quantity": "reaction energy before anything leaves", "definition": "The energy of the path's end less that of the reactants apart.", "eV": {"r²SCAN+rVV10": -2.21, "HSE06-D3(BJ)": -2.27, "rev-vdW-DF2": -1.86, "RPBE": 0.12, "ωB97M-V": -2.29}, "agreement": "The slab's 4 methods with dispersion agree on the sign, and span 0.43 eV, or 19% of r²SCAN+rVV10's value. RPBE, without dispersion, has the opposite sign to r²SCAN+rVV10."}, {"quantity": "desorption energy of what leaves", "definition": "The energy of the products apart less that of the path's end. It includes the surface's relaxation afterwards, and no barrier to it was searched for.", "eV": {"r²SCAN+rVV10": 1.2, "HSE06-D3(BJ)": 1.14, "rev-vdW-DF2": 1.03, "RPBE": 0.08, "ωB97M-V": 1.2}, "agreement": "The slab's 4 methods with dispersion agree on the sign, and span 0.17 eV, or 14% of r²SCAN+rVV10's value. RPBE, without dispersion, has the same sign as r²SCAN+rVV10."}], "rate_constants": {"about": "log₁₀ of rates in s⁻¹ over one saddle at one site, by harmonic transition-state theory. Each takes its method's energies, and r²SCAN+rVV10's quantum vibrations of the atoms that the zero-point terms cover, with those under 50 cm⁻¹ raised to that. The spread is that of the methods with dispersion. It isn't the whole error, since tunnelling, other paths, anharmonic motion and the other atoms' entropy are left out. None is given where a barrier is too low for the theory, or from a molecule that the method binds by under 3kT. They haven't been checked against measurements, and aren't rates of growth or etching.", "tables": [{"of": "From the path's start over the saddle. The molecule can desorb instead, so this doesn't rank gases by how readily they react. The products lie above this saddle, so the whole step can be far slower.", "rates": [{"celsius": 100, "log10_per_second": {"r²SCAN+rVV10": 5.7, "HSE06-D3(BJ)": 5.4, "rev-vdW-DF2": 6.5, "RPBE": null, "ωB97M-V": 4.2}, "spread_in_decades": 2.3}, {"celsius": 200, "log10_per_second": {"r²SCAN+rVV10": 7.2, "HSE06-D3(BJ)": 6.9, "rev-vdW-DF2": 7.8, "RPBE": null, "ωB97M-V": 6.0}, "spread_in_decades": 1.8}, {"celsius": 300, "log10_per_second": {"r²SCAN+rVV10": 8.2, "HSE06-D3(BJ)": 8.0, "rev-vdW-DF2": 8.7, "RPBE": null, "ωB97M-V": 7.2}, "spread_in_decades": 1.5}, {"celsius": 400, "log10_per_second": {"r²SCAN+rVV10": 8.8, "HSE06-D3(BJ)": 8.7, "rev-vdW-DF2": 9.3, "RPBE": null, "ωB97M-V": 8.0}, "spread_in_decades": 1.3}]}, {"of": "Backwards from the path's end over the saddle. The molecule can desorb instead, so this doesn't rank gases by how readily they react.", "rates": [{"celsius": 100, "log10_per_second": {"r²SCAN+rVV10": 7.7, "HSE06-D3(BJ)": 7.1, "rev-vdW-DF2": 8.2, "RPBE": null, "ωB97M-V": 6.2}, "spread_in_decades": 2.0}, {"celsius": 200, "log10_per_second": {"r²SCAN+rVV10": 8.8, "HSE06-D3(BJ)": 8.4, "rev-vdW-DF2": 9.2, "RPBE": null, "ωB97M-V": 7.6}, "spread_in_decades": 1.6}, {"celsius": 300, "log10_per_second": {"r²SCAN+rVV10": 9.5, "HSE06-D3(BJ)": 9.2, "rev-vdW-DF2": 9.9, "RPBE": null, "ωB97M-V": 8.5}, "spread_in_decades": 1.4}, {"celsius": 400, "log10_per_second": {"r²SCAN+rVV10": 10.0, "HSE06-D3(BJ)": 9.7, "rev-vdW-DF2": 10.3, "RPBE": null, "ωB97M-V": 9.2}, "spread_in_decades": 1.1}]}]}, "notes": ["The first path began above the adsorbed complex, and had its top at -1.61 eV from the reactants apart in r²SCAN+rVV10. So the potential also drove the step's bonds from that complex, and DFT tried the lowest of those paths. This record gives the second path. The first's last energy is -1.07 eV."], "states": {"about": "All of these are r²SCAN+rVV10's, unless a key names another method. An atom's number is its place in the cell, and a bonded neighbour is any atom within about 1.3 times the sum of the covalent radii, which at a saddle can be a mere contact. Energies count from the surface before the step, with any arriving gas far away. An imaginary wavenumber is from DFT's curvature along a direction that the optimiser's model gave, so its size is a lower limit. Stiff vibrations are the harmonic ones above 1300 cm⁻¹, of the atoms around the reacting bonds alone. A slab's gap and edges are those of the whole thin slab at its k-points, surface states and underside included, so they aren't the material's own. Where a molecule has no bound empty level, its LUMO is a state of its box. The dipole is the whole cell's, and is positive where its positive end is on top.", "in_order": [{"state": "the surface before the step", "is": "a minimum", "lengths_Å": {"O82–H99": 0.96}, "stiff_vibrations_per_cm": [3861], "bonded_neighbours_Å": {"O82": "H99 0.96, Ta72 1.89", "H99": "O82 0.96"}, "bader_charges_e": {"O82": -1.19, "H99": 0.62}, "gap_eV": {"r²SCAN+rVV10": 3.77, "HSE06-D3(BJ)": 4.87}, "band_edges_from_the_vacuum_eV": {"r²SCAN+rVV10": {"highest_filled": -6.63, "lowest_empty": -2.87}, "HSE06-D3(BJ)": {"highest_filled": -7.41, "lowest_empty": -2.54}}, "dipole_e_Å": 0.37}, {"state": "the arriving gas", "is": "a molecule of TiC₁₂H₂₈O₄", "lengths_Å": {"Ti103–O107": 1.8}, "stiff_vibrations_per_cm": [1303, 1345, 2964], "bonded_neighbours_Å": {"Ti103": "O107 1.80, O118 1.80, O129 1.81, O140 1.81", "O107": "C105 1.41, Ti103 1.80"}, "bader_charges_e": {"Ti103": 2.26, "O107": -1.18}, "homo_lumo_gap_eV": {"r²SCAN+rVV10": 4.69, "HSE06-D3(BJ)": 5.96}}, {"state": "the path's start", "is": "a minimum", "energy_eV": -2.32, "lengths_Å": {"H99–O107": 2.7, "Ti103–O82": 2.1, "O82–H99": 0.97, "Ti103–O107": 1.78}, "stiff_vibrations_per_cm": [1365, 3000, 3758], "bonded_neighbours_Å": {"O82": "H99 0.97, Ta72 2.05, Ti103 2.10", "H99": "O82 0.97", "Ti103": "O107 1.78, O118 1.79, O129 1.82, O140 2.09, O82 2.10", "O107": "C105 1.42, Ti103 1.78"}, "bader_charges_e": {"O82": -1.24, "H99": 0.61, "Ti103": 2.29, "O107": -1.15, "sum over the atoms from the gas": 0.13}, "gap_eV": {"r²SCAN+rVV10": 3.64, "HSE06-D3(BJ)": 4.72}, "dipole_e_Å": 0.36, "other_bonds_since_the_reactants": "Ta72–O140 formed"}, {"state": "the saddle", "is": "a saddle", "energy_eV": -1.7, "lengths_Å": {"H99–O107": 1.25, "Ti103–O82": 2.06, "O82–H99": 1.17, "Ti103–O107": 1.97}, "angles_deg": {"O82–H99–O107": 139, "Ti103–O107–H99": 78, "H99–O82–Ti103": 76, "O107–Ti103–O82": 68}, "imaginary_wavenumber_per_cm": 967, "stiff_vibrations_per_cm": [1310, 1376, 1777, 3026], "bonded_neighbours_Å": {"O82": "H99 1.17, Ta72 1.93, Ti103 2.06", "H99": "O82 1.17, O107 1.25, Ti103 2.10", "Ti103": "O118 1.78, O129 1.79, O140 1.95, O107 1.97, O82 2.06, H99 2.10", "O107": "H99 1.25, C105 1.44, Ti103 1.97"}, "bader_charges_e": {"O82": -1.23, "H99": 0.64, "Ti103": 2.28, "O107": -1.2}, "gap_eV": {"r²SCAN+rVV10": 3.77, "HSE06-D3(BJ)": 4.88}, "dipole_e_Å": 0.65, "other_bonds_since_the_reactants": "Ta72–O140 formed"}, {"state": "the path's end", "is": "a minimum", "energy_eV": -2.21, "lengths_Å": {"H99–O107": 0.97, "Ti103–O82": 1.85, "O82–H99": 2.15, "Ti103–O107": 2.14}, "stiff_vibrations_per_cm": [1323, 1397, 3062, 3645], "bonded_neighbours_Å": {"O82": "Ti103 1.85, Ta72 1.91", "H99": "O107 0.97", "Ti103": "O118 1.78, O129 1.81, O82 1.85, O140 1.99, O107 2.14", "O107": "H99 0.97, C105 1.46, Ti103 2.14"}, "bader_charges_e": {"O82": -1.14, "H99": 0.64, "Ti103": 2.28, "O107": -1.18}, "gap_eV": {"r²SCAN+rVV10": 3.78, "HSE06-D3(BJ)": 4.9}, "dipole_e_Å": 0.71, "other_bonds_since_the_reactants": "Ta72–O140 formed"}, {"state": "the surface after the step", "is": "a minimum", "lengths_Å": {"Ti103–O82": 1.8}, "bonded_neighbours_Å": {"O82": "Ti103 1.80, Ta72 1.94", "Ti103": "O129 1.79, O118 1.79, O82 1.80, O140 1.88"}, "bader_charges_e": {"O82": -1.13, "Ti103": 2.25}, "gap_eV": {"r²SCAN+rVV10": 3.6, "HSE06-D3(BJ)": 4.85}, "band_edges_from_the_vacuum_eV": {"r²SCAN+rVV10": {"highest_filled": -6.35, "lowest_empty": -2.75}, "HSE06-D3(BJ)": {"highest_filled": -7.12, "lowest_empty": -2.27}}, "dipole_e_Å": 0.6, "other_bonds_since_the_reactants": "Ta72–O140 formed"}, {"state": "the leaving gas", "is": "a molecule of C₃H₈O", "lengths_Å": {"H99–O107": 0.96}, "stiff_vibrations_per_cm": [1339, 1391, 2950, 3811], "bonded_neighbours_Å": {"H99": "O107 0.96", "O107": "H99 0.96, C105 1.43"}, "bader_charges_e": {"H99": 0.55, "O107": -1.11}, "homo_lumo_gap_eV": {"r²SCAN+rVV10": 6.3, "HSE06-D3(BJ)": 6.89}}]}, "structures": {"about": "Positions in Å of the reacting groups and the atoms that hold them, with the vacuum along +z. The slab is periodic in its plane, so two bonded atoms may be printed a cell apart. The minima and saddles are r²SCAN+rVV10's.", "the path's start": "Ta72 8.06 3.83 16.00; O82 9.71 4.31 17.12; H99 10.51 4.59 16.66; Ti103 9.07 5.29 18.86; C104 12.43 7.19 19.41; C105 11.52 7.18 18.20; C106 11.21 8.57 17.69; O107 10.31 6.52 18.53; H108 12.63 6.18 19.76; H109 11.96 7.75 20.23; H110 13.38 7.67 19.15; H111 11.99 6.60 17.39; H112 10.77 9.18 18.50; H113 10.51 8.53 16.86; H114 12.13 9.05 17.35; C115 11.90 3.22 19.64; C116 10.44 2.84 19.84; C117 10.23 1.98 21.07; O118 9.64 4.02 19.98; H119 12.26 3.78 20.51; H120 12.02 3.85 18.75; H121 12.51 2.33 19.51; H122 10.09 2.31 18.95; H123 10.57 2.51 21.96; H124 10.78 1.05 20.98; H125 9.17 1.75 21.19; C126 6.93 8.12 21.06; C127 7.84 7.75 19.90; C128 7.34 8.34 18.58; O129 7.94 6.35 19.82; H130 5.92 7.76 20.88; H131 6.89 9.21 21.19; H132 7.30 7.68 21.98; H133 8.85 8.15 20.09; H134 7.99 8.05 17.75; H135 6.33 7.98 18.37; H136 7.31 9.43 18.65; C137 5.23 5.24 18.41; C138 6.14 4.03 18.36; C139 6.30 3.34 19.70; O140 7.46 4.41 17.85; H141 5.55 5.93 19.18; H142 5.22 5.76 17.45; H143 4.21 4.92 18.62; H144 5.74 3.31 17.64; H145 5.33 3.00 20.05; H146 6.72 4.03 20.44; H147 6.95 2.47 19.60", "the saddle": "Ta72 8.10 3.81 15.98; O82 9.56 4.23 17.17; H99 10.17 5.22 17.30; Ti103 8.76 5.11 18.85; C104 11.83 6.78 19.73; C105 11.40 6.96 18.29; C106 11.18 8.41 17.91; O107 10.19 6.21 18.04; H108 11.97 5.72 19.96; H109 11.07 7.18 20.41; H110 12.77 7.30 19.91; H111 12.15 6.53 17.62; H112 10.48 8.89 18.60; H113 10.81 8.49 16.89; H114 12.14 8.95 17.96; C115 11.20 2.48 19.53; C116 9.71 2.51 19.80; C117 9.31 1.70 21.02; O118 9.29 3.87 20.01; H119 11.74 2.90 20.39; H120 11.43 3.06 18.64; H121 11.54 1.46 19.38; H122 9.17 2.12 18.92; H123 9.81 2.10 21.91; H124 9.60 0.66 20.89; H125 8.23 1.75 21.18; C126 6.86 8.14 21.00; C127 7.85 7.83 19.89; C128 7.38 8.35 18.54; O129 8.07 6.43 19.84; H130 5.89 7.70 20.77; H131 6.74 9.22 21.10; H132 7.21 7.74 21.95; H133 8.81 8.29 20.13; H134 8.09 8.08 17.75; H135 6.40 7.92 18.29; H136 7.28 9.44 18.58; C137 5.05 5.36 18.40; C138 5.87 4.10 18.26; C139 5.93 3.27 19.52; O140 7.23 4.44 17.85; H141 5.41 5.96 19.24; H142 5.10 5.96 17.49; H143 4.01 5.10 18.58; H144 5.47 3.49 17.44; H145 4.92 2.97 19.81; H146 6.37 3.84 20.34; H147 6.51 2.36 19.36", "the path's end": "Ta72 8.13 3.81 15.98; O82 9.63 4.21 17.08; H99 11.16 5.71 17.28; Ti103 9.09 4.97 18.68; C104 11.77 6.96 20.19; C105 11.85 6.98 18.68; C106 11.59 8.34 18.06; O107 10.89 6.01 18.16; H108 11.96 5.95 20.57; H109 10.79 7.27 20.54; H110 12.52 7.63 20.60; H111 12.83 6.62 18.36; H112 10.61 8.73 18.37; H113 11.62 8.27 16.97; H114 12.36 9.04 18.37; C115 11.33 2.28 19.31; C116 9.87 2.36 19.70; C117 9.55 1.60 20.97; O118 9.50 3.74 19.91; H119 11.95 2.69 20.12; H120 11.52 2.85 18.40; H121 11.62 1.25 19.14; H122 9.25 1.97 18.88; H123 10.14 2.00 21.80; H124 9.80 0.54 20.85; H125 8.49 1.69 21.22; C126 7.23 7.99 20.87; C127 8.14 7.78 19.68; C128 7.52 8.26 18.38; O129 8.50 6.42 19.59; H130 6.29 7.45 20.74; H131 7.01 9.05 21.00; H132 7.71 7.62 21.78; H133 9.07 8.35 19.85; H134 8.18 8.08 17.53; H135 6.58 7.74 18.19; H136 7.30 9.33 18.46; C137 5.21 5.33 18.46; C138 6.04 4.07 18.36; C139 6.15 3.31 19.66; O140 7.37 4.39 17.88; H141 5.59 5.98 19.25; H142 5.20 5.88 17.52; H143 4.17 5.07 18.70; H144 5.60 3.42 17.60; H145 5.15 3.04 20.02; H146 6.64 3.92 20.42; H147 6.72 2.39 19.52"}, "notes_on_the_results": {"doubts": ["This path's product lies 0.6 eV above the lowest that was found in r²SCAN+rVV10, so the rise to it is this path's alone, and the step's may be far lower."]}, "run_times": ["search for the step's paths with the learned potential PET-MAD and D3(BJ) (147 atoms): 9,511 s on 16 vCPUs (AMD EPYC).", "first guesses at the step's saddles with the learned potential PET-MAD and D3(BJ) (147 atoms): 545 s on 16 vCPUs (Intel Xeon).", "searches for saddles and their ends with a learned potential, and not DFT, 3 runs (147 atoms): 42 to 470 s each on one shared H100.", "turning groups about their bonds, with no energies: 5 s on 4 vCPUs (AMD EPYC).", "relaxations with a learned potential, and not DFT, 2 runs (135 to 147 atoms): 64 to 85 s each on one shared H100.", "checks of the proposed structures with the learned potential PET-MAD and D3(BJ), 2 runs (147 atoms): 126 to 1,095 s each on 8 vCPUs (AMD EPYC).", "r²SCAN+rVV10 relaxation in our DFT code, with the learned potential PET-MAD choosing the steps, 13 runs (102 to 147 atoms): 71 to 264 s each on 16 vCPUs (AMD EPYC, AMD EPYC 9755, Intel Xeon).", "r²SCAN+rVV10 single point in our DFT code, with a search for lower electronic states, 25 runs (102 to 147 atoms): 96 to 451 s each on 16 vCPUs (AMD EPYC, AMD EPYC 9755, Intel Xeon).", "r²SCAN+rVV10 relaxation of a molecule in our DFT code, with the learned potential PET-MAD choosing the steps (45 atoms): 53 s on 16 vCPUs (AMD EPYC).", "r²SCAN+rVV10 single point of a molecule in our DFT code, with a search for lower electronic states (45 atoms): 74 s on 16 vCPUs (AMD EPYC).", "r²SCAN+rVV10 search for saddles and their ends in our DFT code, with the learned potential PET-MAD choosing the steps, 5 runs (147 atoms): 1,011 to 2,370 s each on 16 vCPUs (AMD EPYC, AMD EPYC 9755, Intel Xeon).", "search for the lowest product with the learned potential PET-MAD and D3(BJ) (147 atoms): 746 s on 16 vCPUs (AMD EPYC).", "relaxations with the learned potential PET-MAD and D3(BJ) (135 atoms): 499 s on 16 vCPUs (AMD EPYC).", "r²SCAN+rVV10 relaxation of a molecule in our DFT code, with the learned potential PET-MAD choosing the steps, 5 runs (12 atoms): 29 to 52 s each on 8 vCPUs (AMD EPYC, AMD EPYC 9755, Intel Xeon).", "r²SCAN+rVV10 single point of a molecule in our DFT code, with a search for lower electronic states, 5 runs (12 atoms): 45 to 86 s each on 8 vCPUs (AMD EPYC 9755, Intel Xeon).", "rev-vdW-DF2 single point in our DFT code, with a search for lower electronic states, 2 runs (102 to 135 atoms): 44 to 164 s each on 16 vCPUs (AMD EPYC).", "RPBE single point in our DFT code, with a search for lower electronic states, 2 runs (102 to 135 atoms): 41 to 104 s each on 16 vCPUs (AMD EPYC).", "HSE06-D3(BJ) single point in our DFT code, with a search for lower electronic states, 2 runs (102 to 135 atoms): 19 to 22 s each on one H100.", "ωB97M-V single point in our DFT code, with a search for lower electronic states, 2 runs (102 to 135 atoms): 46 s each on one H100.", "rev-vdW-DF2 single point of a molecule in our DFT code, with a search for lower electronic states (45 atoms): 37 s on 16 vCPUs (AMD EPYC).", "RPBE single point of a molecule in our DFT code, with a search for lower electronic states (45 atoms): 30 s on 16 vCPUs (AMD EPYC).", "HSE06-D3(BJ) single point of a molecule in our DFT code, with a search for lower electronic states (45 atoms): 26 s on one H200.", "ωB97M-V single point of a molecule in our DFT code, with a search for lower electronic states (45 atoms): 27 s on one H200.", "rev-vdW-DF2 single point of a molecule in our DFT code, with a search for lower electronic states, 3 runs (12 atoms): 30 to 43 s each on 8 vCPUs (AMD EPYC 9755, Intel Xeon).", "RPBE single point of a molecule in our DFT code, with a search for lower electronic states, 3 runs (12 atoms): 9 to 28 s each on 8 vCPUs (AMD EPYC, AMD EPYC 9755, Intel Xeon).", "HSE06-D3(BJ) single point of a molecule in our DFT code, with a search for lower electronic states, 3 runs (12 atoms): 19 to 61 s each on 8 vCPUs (AMD EPYC, AMD EPYC 9755, Intel Xeon).", "ωB97M-V single point of a molecule in our DFT code, with a search for lower electronic states, 3 runs (12 atoms): 50 to 119 s each on 8 vCPUs (AMD EPYC, AMD EPYC 9755, Intel Xeon).", "rev-vdW-DF2 single points on 5 structures in our DFT code, with a search for lower electronic states (147 atoms): 335 s on 16 vCPUs (AMD EPYC).", "RPBE single points on 5 structures in our DFT code, with a search for lower electronic states (147 atoms): 257 s on 16 vCPUs (AMD EPYC).", "HSE06-D3(BJ) single points on 5 structures in our DFT code, with a search for lower electronic states (147 atoms): 105 s on one H100.", "ωB97M-V single points on 5 structures in our DFT code, with a search for lower electronic states (147 atoms): 226 s on one H100.", "r²SCAN+rVV10 force constants by finite differences in our DFT code, 17 runs (45 to 147 atoms): 209 to 2,294 s each on 16 vCPUs (AMD EPYC, AMD EPYC 9755, Intel Xeon).", "r²SCAN+rVV10 force constants by finite differences in our DFT code, 3 runs (12 atoms): 120 to 178 s each on 8 vCPUs (AMD EPYC 9755, Intel Xeon).", "rev-vdW-DF2 single points on 4 structures in our DFT code, with a search for lower electronic states, 2 runs (147 atoms): 317 to 520 s each on 16 vCPUs (AMD EPYC, AMD EPYC 9755).", "RPBE single points on 4 structures in our DFT code, with a search for lower electronic states, 2 runs (147 atoms): 240 to 396 s each on 16 vCPUs (AMD EPYC, AMD EPYC 9755).", "HSE06-D3(BJ) single points on 4 structures in our DFT code, with a search for lower electronic states, 2 runs (147 atoms): 81 to 83 s each on one H100.", "ωB97M-V single points on 4 structures in our DFT code, with a search for lower electronic states, 2 runs (147 atoms): 175 to 182 s each on one H100.", "search for paths from the adsorbed complex with the learned potential PET-MAD and D3(BJ) (147 atoms): 7,739 s on 8 vCPUs (AMD EPYC 9755).", "r²SCAN+rVV10 search for a saddle in our DFT code, with the learned potential PET-MAD choosing the steps, 2 runs (147 atoms): 318 to 367 s each on 16 vCPUs (AMD EPYC 9755)."]}